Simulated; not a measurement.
{"formula": "SiSeS", "space_group": "C2/m", "property": "orbital make-up of the electronic states", "method": {"name": "r²SCAN+rVV10, with Löwdin's projections of the states", "program": "our DFT code", "known_error": "In our tests on 61 crystals, our DFT code and VASP agreed within 0.05 eV on a centre and 1 point on a share nine times in ten, but another choice of orbitals often changes a share by 10 to 60% of itself, and typically moves a centre by 0.1 eV, or by 0.3 for an early metal's d and 0.7 for a metal's p."}, "notes": ["Our DFT code projects the states on free atoms' orbitals, made orthogonal by Löwdin's method, and our own script averages over energy, so counts and shares are approximate.", "A shell's centre is the mean energy of the middle 80% of its filled states, over all its element's atoms, and its marks are the means around their 10% and 90% points. Its count includes its share of the bonds, so a formally empty shell has one too.", "Energies are from the valence-band top, and states are counted down to −17 eV. A shell may have gaps between its marks, so its centre is a mean and needn't be a level. Weight in a distant band can pull a mark far out, and the centre too.", "The shares of the highest filled and the lowest empty state are means over any states that are degenerate with them. Those within 0.3 eV can differ, since a flatter band nearby can outweigh that state.", "These states are calculated without spin–orbit coupling, which would split Se 4p.", "The remaining notes are on the crystal's structure and ground state.", "The gap in r²SCAN+rVV10 is typically 20 to 30% too narrow, by our tests."], "caution": "Some of these results are doubtful; see the notes after them.", "structure": {"cell": {"a": 11.302, "b": 5.684, "c": 5.684, "beta": 120.36}, "sites": [["Si", "4g", 0, 0.2438, 0], ["Se", "4i", 0.3733, 0, 0.6543], ["S", "4i", 0.1136, 0, 0.9043]], "relaxed_in": "r²SCAN+rVV10", "starting_structure": "a calculated one from the Open Quantum Materials Database"}, "values": {"filled_shells": {"Si 3p": {"electrons_per_atom": 2.2, "centre_eV": null, "lower_mark_eV": null, "upper_mark_eV": -2.3}, "Se 4p": {"electrons_per_atom": 4.4, "centre_eV": -2.33, "lower_mark_eV": -5.8, "upper_mark_eV": -0.5}, "S 3p": {"electrons_per_atom": 4.5, "centre_eV": -2.86, "lower_mark_eV": -6.2, "upper_mark_eV": -0.9}}, "shares_within_0.3_eV_of_the_valence_band_top_percent": {"Se 4p": 70, "S 3p": 28, "the rest": 1}, "shares_within_0.3_eV_of_the_conduction_band_bottom_percent": {"Se 4p": 28, "S 3p": 17, "Si 3p": 12, "the rest": 43}, "shares_of_the_highest_filled_state_percent": {"Se 4p": 70, "S 3p": 29, "the rest": 1}, "shares_of_the_lowest_empty_state_percent": {"Se 4p": 27, "S 3p": 21, "Si 3p": 8, "the rest": 44}}, "ground_state": {"method": "r²SCAN+rVV10", "program": "our DFT code", "energy_above_hull_meV_per_atom": 15, "magnetic_order": "none"}, "notes_on_the_results": {"notes": ["Part of Si 3p lies far down, among the s bands, which pull its lower mark down to −13.5 eV, and can pull its centre too, which comes out at −6.49 eV, so neither is given as a value.", "The rest of the states lies in shells that aren't named, such as most elements' outer s, or in no orbital, as between the atoms. At the conduction-band bottom it is so large that the named shells are a poor description."]}, "run_times": {"this_property": ["Our DFT code, r²SCAN+rVV10 single point with density of states (6 atoms, 5×5×5 k-mesh, 1,584-point k-mesh for the density of states): 21 s on 16 vCPUs (AMD EPYC)."]}}